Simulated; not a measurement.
{"material": "amorphous Ge₃₃Te₃₉Se₂₈", "nominal_atomic_percent": {"Ge": 33.0, "Se": 28.0, "Te": 39.0}, "how_its_cells_were_made": "A learned potential (a NEP) cooled 6 melts of about 100 atoms (starting temperature 1200 K) at 0.7 K/ps, under 0.3 GPa, and another, PET-MAD, annealed them. VASP, in r²SCAN+rVV10 without spin, then relaxed each glass's atoms and volume at 0 K. The melts were cooled under a load, which was chosen to bring six trial glasses near their measured densities. So fast a quench leaves more disorder than a real glass has, and the composition may really crystallise or unmix.", "cell": "Number 4 of 6. One cell's values scatter about the glass's.", "atoms_in_the_cell": {"Ge": 33, "Se": 28, "Te": 39}, "structure": {"method": "A learned potential's quench, last relaxed in r²SCAN+rVV10 by our DFT code.", "cubic_cell_side_angstrom": 14.721, "positions_angstrom": {"Ge": [[3.93, 5.66, 2.16], [2.83, 5.27, 5.8], [11.63, 12.92, 7.73], [2.34, 3.34, 8.24], [2.52, 3.05, 12.33], [1.69, 13.59, 13.4], [6.15, 6.73, 11.41], [0.24, 1.94, 12.84], [9.58, 3.37, 13.99], [3.24, 4.45, 10.34], [1.91, 8.93, 1.46], [8.27, 8.83, 6.38], [2.45, 8.65, 5.07], [1.46, 12.13, 4.68], [7.78, 11.98, 0.33], [5.4, 1.19, 8.4], [13.97, 11.38, 5.81], [5.39, 13.63, 5.34], [1.67, 11.21, 2.29], [7.66, 13.31, 8.73], [13.3, 8.5, 10.46], [7.04, 9.59, 9.31], [11.89, 4.24, 9.56], [8.41, 5.85, 3.44], [6.31, 4.8, 14.46], [0.81, 2.84, 4.96], [13.46, 8.42, 3.11], [7.69, 13.86, 3.29], [9.13, 7.22, 14.11], [4.29, 11.03, 14.07], [10.34, 0.18, 0.83], [11.92, 3.9, 5.63], [0.5, 5.71, 11.97]], "Se": [[0.43, 14.49, 11.6], [0.75, 4.64, 6.88], [6.32, 10.07, 7.12], [4.72, 6.06, 13.21], [5.24, 8.83, 10.7], [9.14, 2.22, 1.3], [6.58, 10.5, 13.59], [3.19, 10.78, 5.72], [10.69, 5.44, 14.47], [7.55, 3.69, 12.79], [6.64, 0.83, 4.63], [3.71, 7.3, 6.56], [11.58, 10.5, 7.39], [4.14, 3.46, 6.58], [3.55, 0.85, 10.01], [6.78, 11.94, 4.41], [7.63, 11.65, 10.41], [6.68, 13.96, 1.16], [8.51, 7.08, 11.77], [13.69, 7.39, 12.55], [7.11, 7.39, 4.9], [2.15, 6.58, 10.5], [5.36, 13.36, 7.78], [13.37, 3.21, 3.88], [1.98, 4.98, 3.61], [3.68, 8.21, 2.99], [0.06, 7.48, 1.37], [12.72, 2.91, 7.63]], "Te": [[8.62, 10.11, 2.09], [4.02, 12.08, 1.68], [12.88, 10.91, 2.82], [14.36, 3.58, 10.6], [8.97, 7.95, 8.75], [14.44, 14.29, 1.94], [11.4, 6.77, 2.97], [3.74, 12.64, 12.14], [2.29, 0.84, 0.37], [11.3, 9.94, 11.28], [13.22, 13.99, 5.95], [11.49, 6.53, 5.72], [12.88, 12.2, 11.7], [9.34, 13.93, 6.88], [8.47, 3.9, 7.35], [2.58, 9.09, 13.7], [5.95, 4.55, 3.71], [12.72, 6.65, 8.69], [9.61, 2.76, 5.14], [4.49, 1.69, 13.4], [10.24, 10.17, 5.24], [10.28, 13.86, 3.23], [12.71, 1.0, 14.69], [0.07, 12.04, 0.3], [5.24, 2.99, 1.34], [0.04, 12.01, 8.39], [11.04, 1.92, 12.46], [0.77, 9.64, 9.61], [7.16, 6.93, 1.12], [1.59, 0.87, 8.35], [10.5, 9.35, 0.25], [3.03, 14.3, 4.53], [7.26, 0.66, 10.35], [5.68, 5.01, 9.5], [14.64, 7.95, 5.44], [1.57, 4.8, 14.14], [11.39, 13.88, 10.15], [9.4, 2.67, 9.67], [9.56, 13.22, 13.67]]}}, "density": {"method": "The volume that VASP's r²SCAN+rVV10 gave after the learned potential's quench.", "known_error": "It was about 4% under the measured density in 32 chalcogenide glasses and films.", "g_per_cm3": 4.99}, "thermal_conductivity": {"method": "Calculated by the harmonic theory of Allen and Feldman, in r²SCAN+rVV10 without spin, by our plane-wave PAW DFT code. That relaxed the cell's atoms again at its volume, to 0.003 eV/Å, and found its force constants by perturbation theory, at 300 eV and Γ. They were interpolated to 4×4×4 wavevectors, with the long-ranged forces of the Born charges. A mode's diffusivity sums its couplings to the others by the heat flux, and we gave that sum's delta function a Gaussian's standard deviation of 0.33 meV, which is four spacings of the lower half of the modes. The modes have Bose–Einstein statistics, and the structure is frozen at every temperature. Anharmonicity, the long free paths of sound waves, any electrons' heat and a film's interfaces are left out.", "known_error": "It usually reads low, and it failed its check on changes. For about 35 chalcogenide glasses and films at room temperature, it gave a median of about 0.75 of the measured value, and 0.6 to 1.15 for eight in ten. Most bulk selenides read about 0.7, as did Ge₂Sb₂Te₅, the best-measured film, while one laboratory's films and two Te-rich glasses mostly read high. It followed the changes among bulk Ge–Ga–Se glasses, but among like tellurides it did worse than assuming none. Other temperatures are unchecked, and many such glasses soften or crystallise below 600 K.", "at_300_k_w_per_m_k": 0.139, "along_x_y_and_z_at_300_k_w_per_m_k": [0.141, 0.138, 0.136], "by_temperature_w_per_m_k": {"100 K": 0.128, "150 K": 0.134, "200 K": 0.137, "250 K": 0.138, "300 K": 0.139, "400 K": 0.139, "500 K": 0.14, "600 K": 0.14}}, "dielectric_response": {"method": "Perturbation theory in r²SCAN+rVV10 by our DFT code, on one shifted k-point, with the ions' part from the harmonic modes at Γ. One soft mode can dominate that part in a cell.", "known_error": "These weren't checked against measurements, and defect levels in a quenched cell's gap can inflate them. In 99 chalcogenide cells the electronic constant was a median 6% above that of a method in VASP, and the static one 9%. In this cell, the program warned that the k-points may be too few for this response.", "electronic_dielectric_constant": 12.3, "static_dielectric_constant": 23.1, "mean_born_charges_e": {"Ge": 2.25, "Se": -1.7, "Te": -0.69}}, "run_times": ["r²SCAN+rVV10 relaxation, perturbation theory with a field and Allen–Feldman sums in our DFT code (100 atoms): 838 s on 16 vCPUs (AMD EPYC)."]}